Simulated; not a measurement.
{"formula": "IrZnSn", "space_group": "P4/nmm", "property": "optical response and colour of a metal", "method": {"name": "r²SCAN", "program": "dft", "known_error": "In our tests on 21 metals, its reflectance near 633 nm missed the measured one by 4 percentage points in the median, but by 19 to 28 in copper, TiN and AuAl₂, and in an earlier test by 38 in VN."}, "notes": ["The spectrum is that of independent particles, without local fields or spin–orbit coupling. The free electrons' damping isn't calculated, but taken as 0.1 eV. The transitions between bands are smeared by 0.1 eV, and their lifetimes, which would smooth peaks and dips, are left out.", "A reflectance is a flat surface's at normal incidence, and the colour is that of its mirror reflection in daylight. They and ε are means over polarisations. The film is free-standing and has that mean ε, and the sunlight is AM1.5G. The sphere is far smaller than the wavelength, and a value for a range is a mean over photon energy.", "The lowest plasmon is taken as the first energy at which ε₁ rises through zero with an ε₂ under 2, or under 5 if that zero is sharp. The strongest peak of energy loss can lie far higher. Over 8 eV ε₁ often grazes zero, so the plasmon can be many eV wide, and another zero could have counted. Its energy hasn't been tested against measurement."], "structure": {"origin_choice": 2, "cell": {"a": 4.24, "c": 5.987}, "sites": [["Ir", "2a", 0.75, 0.25, 0], ["Zn", "2c", 0.25, 0.25, 0.2621], ["Sn", "2c", 0.25, 0.25, 0.7101]], "relaxed_in": "r²SCAN", "starting_structure": "a calculated one from the Alexandria database"}, "values": {"unscreened_plasma_energy_of_free_electrons_eV": 5.03, "polarisation_of_plasmon_and_onset": "none, as they are those of the mean ε", "lowest_plasmon_eV": 15.18, "interband_onset_eV": null, "reflectance_percent": {"450 nm": 45, "550 nm": 45, "633 nm": 43, "650 nm": 43}, "permittivity_at_633_nm": {"ε1": 11, "ε2": 15}, "interband_ε2": {"0.5 eV": 2.4, "0.75 eV": 3.1, "1 eV": 4.7, "1.25 eV": 6.1, "1.5 eV": 9.3, "2 eV": 15, "3 eV": 14, "5 eV": 11}, "colour_CIELAB": {"L*": 73, "a*": -1, "b*": 0, "C*": 1}, "sunlight_absorbed_by_an_opaque_piece_percent": 53, "daylight_through_a_10_nm_film_percent": 27, "width_of_hyperbolic_range_eV": 0.0, "absorption_of_a_small_sphere_in_water_um2_per_um3": {"400 to 700 nm": 11, "700 to 1350 nm": 8.5}, "mean_interband_ε2_from_800_to_2500_nm": 5.1}, "ground_state": {"method": "r²SCAN", "program": "dft", "energy_above_hull_meV_per_atom": 67, "magnetic_order": "none"}, "notes_on_the_results": {"notes": ["The mean ε₁ first rises through zero at 1.12 eV, but with an ε₂ of 7.1 that is too damped to count as a plasmon. The lowest zero that is sharp, or has little loss, is the plasmon at 15.18 eV. By axis, the lowest plasmons are: 1.11 eV across c and none under 8 eV (a zero at 1.13 eV is too damped) along c.", "Up to 8 eV, the mean ε₂ of the transitions between bands has local peaks of 16 at 2.6 eV and 15 at 3.6 eV. It is already over 1 at 0.3 eV, the lowest energy that is looked at, so no onset is given. A clear window, in which it stays under 1 just above the plasmon, is looked for only where the plasmon lies under 5 eV.", "At 633 nm, depending on the polarisation, it reflects 42% across c and 47% along c, a contrast of 5 points.", "Between 0.5 and 5 eV, a small sphere of it in water absorbs with its most prominent peak at 1.04 eV, where its cross-section for each volume is 20 μm² per μm³ and ε is −3.4 + 4.3i for the polarisation that absorbs most. By 5 eV that cross-section has risen further, to 44. The sphere's plasmon needs ε₁ near −3.5 and a small ε₂.", "From 4.15 eV to 5.63 eV, ε₁ is negative for one polarisation and positive for another, and that is the widest of several such stretches. But to count as hyperbolic it has to be larger in size than ε₂ in both, and no such range is 0.05 eV wide. Within that stretch it comes nearest at 4.77 eV, where ε is 2.2 + 11i across c and −2.7 + 14i along c."]}, "run_times": {"this_property": ["r²SCAN single point with independent-particle optics (6 atoms, 500 k-points, 87 bands, k·p interpolation between the k-points): 33 s on 4 vCPUs (AMD EPYC)."]}}